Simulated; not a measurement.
{"formula": "Ac3Al5SnO14", "space_group": "P321", "property": "relaxed structure and formation energy", "method": {"name": "r²SCAN", "program": "dft", "known_error": "On oxides and halides in our tests, it missed measured formation enthalpies by 0.07 eV per atom and volumes by 1% on average."}, "notes": ["A learned potential took the relaxation's first steps, and DFT finished it. No distortion of lower symmetry was looked for, except any that an order of spins or orbitals brings, so the crystal may be unstable against one.", "The values with spin–orbit coupling rest on a further run, with no atom moved. All the others leave it out.", "The hull is built from a list of measured and predicted phases of these elements, in the same method. Most of those were relaxed by a learned potential and then loosely by DFT, which in a few left the potential's cell as it was.", "A label such as Al1 counts that element's sites, in the structure's order.", "The formation energy is relative to fcc Al, fcc Ac, grey Sn and O₂ molecules.", "Our list of phases has no other structure of this formula, so none was compared.", "Actinium has no stable isotope, so this crystal is radioactive.", "The gap in r²SCAN is typically 20 to 30% too narrow, by our tests."], "structure": {"cell": {"a": 8.341, "c": 5.1}, "sites": [["Al", "2d", "1/3", "2/3", 0.0263], ["Al", "3e", 0.2518, 0, 0], ["Ac", "3f", 0.5725, 0, 0.5], ["Sn", "1b", 0, 0, 0.5], ["O", "2d", "1/3", "2/3", 0.6861], ["O", "6g", 0.0995, 0.8717, 0.7421], ["O", "6g", 0.1577, 0.4606, 0.1665]], "relaxed_in": "r²SCAN", "before_relaxation": {"source": "a guess, made by putting other elements into another crystal's structure, and relaxing or resizing it with learned potentials", "space_group": "P321", "cell": {"a": 8.343, "c": 5.066}, "sites": [["Al", "2d", "1/3", "2/3", 0.0242], ["Al", "3e", 0.2523, 0, 0], ["Ac", "3f", 0.5747, 0, 0.5], ["Sn", "1b", 0, 0, 0.5], ["O", "2d", "1/3", "2/3", 0.6828], ["O", "6g", 0.1, 0.8713, 0.7416], ["O", "6g", 0.1596, 0.4599, 0.1653]]}}, "values": {"formation_energy_eV_per_atom": -3.31, "energy_above_hull_meV_per_atom": 0, "cohesive_energy_eV_per_atom": 6.42, "band_gap_eV": 4.54, "gap_is_direct": false, "least_direct_gap_eV": 4.6, "density_g_per_cm3": 6.26, "volume_Å3_per_atom": 13.36, "magnetic_order": "none", "formation_energy_with_spin_orbit_eV_per_atom": -3.307, "band_gap_with_spin_orbit_eV": 4.51, "least_direct_gap_with_spin_orbit_eV": 4.6, "dimensions_of_bonding": 3, "is_polar": false, "nearest_neighbours_Å": {"Al–O": 1.73, "Sn–O": 2.06, "Ac–O": 2.52}, "neighbours": {"Al1 and Al2": "4 O at 1.73 to 1.79 Å [AlO₄ tetrahedron, angles 103 to 131°]", "Ac": "8 O at 2.52 to 2.94 Å", "Sn": "6 O at 2.06 Å [SnO₆ octahedron, angles 88 to 97°]", "O1": "1 Al at 1.73 Å and 3 Ac at 2.66 Å", "O2": "1 Al at 1.77 Å, 1 Sn at 2.06 Å (Al–O–Sn 119°) and 1 Ac at 2.52 Å", "O3": "2 Al at 1.76 and 1.79 Å (127° apart) and 2 Ac at 2.59 and 2.94 Å"}, "shortest_distances_of_other_pairs_Å": {"Al–Al": 3.18, "Al–Sn": 3.3, "Al–Ac": 3.46, "Ac–Sn": 3.57}, "lowest_mixture_of_other_formulas": [{"formula": "AcAlO3", "space_group": "Pm-3m", "share_of_atoms": 0.652, "formation_energy_eV_per_atom": -3.597, "structure_is_from": "the Materials Project"}, {"formula": "Al2O3", "space_group": "R-3c", "share_of_atoms": 0.217, "formation_energy_eV_per_atom": -3.308, "structure_is_from": "the Materials Project"}, {"formula": "SnO2", "space_group": "P4_2/mnm", "share_of_atoms": 0.13, "formation_energy_eV_per_atom": -1.869, "structure_is_from": "the Materials Project"}], "energy_above_that_mixture_meV_per_atom": -2}, "notes_on_the_results": {"notes": ["Through its 4 O, Al1 shares edges with 3 Ac, and corners with 3 Al (Al–O–Al 127°) and 3 Ac. Through its 4 O, Al2 shares corners with 2 Al (Al–O–Al 127°), 6 Ac and 2 Sn. Through its 8 O, Ac shares edges with 2 Al, 4 Ac and 1 Sn, and corners with 8 Al. Through its 6 O, Sn shares edges with 3 Ac, and corners with 6 Al.", "The relaxed crystal is itself among the listed phases, one built by analogy with a form of La₃Ga₅SnO₁₄.", "No moments survive from a start with parallel spins.", "The band gap is indirect, from a point near k = (0, 0, 0.38) to Γ. The least direct gap lies at Γ. Here k is in the reciprocal axes of the conventional cell."]}, "run_times": {"relaxation_and_ground_state": ["The learned potential PET-MAD, first guess at the structure, which DFT may not use (23 atoms): 15 s on 4 vCPUs (AMD EPYC).", "r²SCAN single point, 3 runs (23 atoms): from 13 s (36 k-points) to 39 s (36 k-points, spin-polarised) on 4 vCPUs (AMD EPYC), summing to 80 s.", "r²SCAN relaxation (23 atoms, 36 k-points, 7 steps): 76 s on 4 vCPUs (AMD EPYC).", "r²SCAN single point with band energies (23 atoms, 36 k-points, bands at 58 k-points): 29 s on 16 vCPUs (Intel Xeon).", "r²SCAN single point with band energies (23 atoms, 36 k-points, bands at 13 k-points): 22 s on 4 vCPUs (AMD EPYC).", "r²SCAN+SOC single point with band energies (23 atoms, 36 k-points, bands at 9 k-points): 43 s on 16 vCPUs (AMD EPYC).", "Together these used 32 vCPU-minutes."]}}